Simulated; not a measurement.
{"formula": "PbCoPaO5", "space_group": "C2/c", "property": "relaxed structure and formation energy", "method": {"name": "r²SCAN+U (U = 2.3 eV on Co)", "program": "dft", "known_error": "On oxides and halides with a U in our tests, it missed measured formation enthalpies by 0.03 eV per atom and volumes by 1% on average."}, "notes": ["A learned potential took the relaxation's first steps, and DFT finished it. No distortion of lower symmetry was looked for, except any that an order of spins or orbitals brings, so the crystal may be unstable against one.", "The values with spin–orbit coupling rest on a further run, with no atom moved and the spins started along c. All the others leave it out. With Pa to Cm we haven't tested the coupling's effect on the formation energy against measurement, and it can differ much between functionals and between programs.", "The hull is built from a list of measured and predicted phases of these elements, in the same method. Most of those were relaxed by a learned potential and then loosely by DFT, which in a few left the potential's cell as it was.", "The energies of the metals with a U, and of O₂, F₂ and Cl₂, each have a shift that is fitted to measured formation enthalpies.", "A label such as O1 counts that element's sites, in the structure's order.", "The formation energy is relative to fcc Pb, Co's fitted energy, tetragonal Pa and O₂'s fitted energy.", "Our list of phases has no other structure of this formula, so none was compared.", "Few compounds of Pa have been made, so a missing competing phase is likelier than usual.", "Protactinium has no stable isotope, so this crystal is radioactive.", "In our tests on oxides, the gap in r²SCAN with a U missed measured ones by 0.5 eV on average, and was about as often too wide as too narrow.", "r²SCAN+U can choose the wrong magnetic order, or give one to a crystal that really has none."], "caution": "Some of these results are doubtful; see the notes after them.", "structure": {"cell": {"a": 7.048, "b": 9.811, "c": 7.949, "beta": 112.66}, "sites": [["Pb", "4e", 0, 0.3364, 0.25], ["Co", "4e", 0, 0.6809, 0.25], ["Pa", "4a", 0, 0, 0], ["O", "4e", 0, 0.0847, 0.25], ["O", "8f", 0.1032, 0.2018, 0.6201], ["O", "8f", 0.1788, 0.4428, 0.9124]], "relaxed_in": "r²SCAN+U (U = 2.3 eV on Co)", "before_relaxation": {"source": "a calculated one from the Alexandria database", "space_group": "C2/c", "cell": {"a": 7.17, "b": 9.847, "c": 8.045, "beta": 113.37}, "sites": [["Pb", "4e", 0, 0.3356, 0.25], ["Co", "4e", 0, 0.681, 0.25], ["Pa", "4a", 0, 0, 0], ["O", "4e", 0, 0.0819, 0.25], ["O", "8f", 0.0999, 0.2026, 0.6186], ["O", "8f", 0.1808, 0.4437, 0.9086]]}}, "values": {"formation_energy_eV_per_atom": -2.34, "energy_above_hull_meV_per_atom": 145, "band_gap_eV": 1.58, "gap_is_direct": false, "least_direct_gap_eV": 1.64, "density_g_per_cm3": 7.56, "volume_Å3_per_atom": 15.85, "magnetic_order": "antiferromagnetic", "kind_of_order_is_decided_in_this_method": true, "net_moment_μB_per_formula_unit": 0.0, "formation_energy_with_spin_orbit_eV_per_atom": -2.312, "band_gap_with_spin_orbit_eV": 1.54, "dimensions_of_bonding": 3, "is_polar": false, "nearest_neighbours_Å": {"Co–O": 1.86, "Pa–O": 2.15, "Pb–O": 2.47}, "neighbours": {"Pb": "5 O (1 at 2.47, 2 at 2.59 and 2 at 2.61 Å) [2 more O at 3.05 Å]", "Co": "4 O (2 at 1.86 and 2 at 1.87 Å) [CoO₄ tetrahedron, angles 99 to 119°]", "Pa": "6 O (2 at 2.15, 2 at 2.17 and 2 at 2.20 Å) [PaO₆ octahedron, angles 86 to 94°]", "O1": "2 Pa at 2.15 Å (135° apart) and 1 Pb at 2.47 Å", "O2": "1 Co at 1.87 Å, 1 Pa at 2.20 Å and 1 Pb at 2.61 Å", "O3": "1 Co at 1.86 Å, 1 Pa at 2.17 Å and 1 Pb at 2.59 Å"}, "shortest_distances_of_other_pairs_Å": {"Pb–Co": 3.38, "Pb–Pa": 3.68, "Co–Pa": 3.71, "Pa–Pa": 3.97}, "lowest_mixture_of_other_formulas": [{"formula": "PbPa2O6", "space_group": "P-3m1", "share_of_atoms": 0.562, "formation_energy_eV_per_atom": -3.414, "structure_is_by_analogy": true}, {"formula": "Co3O4", "space_group": "Fd-3m", "share_of_atoms": 0.292, "formation_energy_eV_per_atom": -1.309, "structure_is_from": "the Materials Project"}, {"formula": "Pb3O4", "space_group": "P4_2/mbc", "share_of_atoms": 0.146, "formation_energy_eV_per_atom": -1.251, "structure_is_from": "the Materials Project"}], "energy_above_that_mixture_meV_per_atom": 145}, "notes_on_the_results": {"notes": ["Through its 5 O, Pb shares edges with 1 Co and 2 Pa, and corners with 2 Co and 2 Pa. Through its 4 O, Co shares an edge with 1 Pb, and corners with 2 Pb and 4 Pa. Through its 6 O, Pa shares edges with 2 Pb, and corners with 2 Pb, 4 Co and 2 Pa (Pa–O–Pa 135°).", "Occupations of the d shells' natural orbitals, out of 1 for each spin, with U = 2.3 eV on Co: Co, majority 1.00 × 2, 0.99 × 3 and minority 0.99, 0.33, 0.26, 0.20, 0.17.", "The electrons with a U may settle in several states, and this is the lowest that a search found in this cell.", "The band gap is indirect, from Γ to the zone-boundary point k = (0, 0, 0.5). The least direct gap lies at the zone-boundary point k = (0, 0, 0.5). Here k is in the reciprocal axes of the conventional cell."]}, "run_times": {"relaxation_and_ground_state": ["The learned potential PET-OMat, first guess at the structure, which DFT may not use (16 atoms): 11 s on 4 vCPUs (AMD EPYC).", "r²SCAN+U single point, 11 runs (16 atoms): from 27 s (45 k-points, light settings) to 1.7 min (45 k-points, spin-polarised) on 4 vCPUs (Intel Xeon), summing to 12 min.", "r²SCAN+U single point, 10 runs (spin-polarised): from 27 s to 1.7 min (both of those: 16 atoms, 180 k-points) on 16 vCPUs, summing to 8.1 min.", "r²SCAN+U search for the lowest filling of the orbitals, 2 runs (16 atoms, 12 k-points, spin-polarised, light settings): 46 s to 1.8 min each on 4 vCPUs (Intel Xeon).", "r²SCAN+U relaxation (16 atoms, 45 k-points, spin-polarised, 8 steps): 2.8 min on 16 vCPUs (Intel Xeon).", "r²SCAN+U single point with band energies, 2 runs (16 atoms, 180 k-points, spin-polarised): 82 s (bands at 109 k-points) and 94 s (bands at 46 k-points) on 16 vCPUs (Intel Xeon).", "r²SCAN+U single point with band energies (16 atoms, 24 k-points, bands at 11 k-points, spin-polarised): 93 s on 4 vCPUs (Intel Xeon).", "r²SCAN+U+SOC single point with band energies (16 atoms, 24 k-points, bands at 11 k-points): 5.6 min on 16 vCPUs (Intel Xeon).", "Together these used 6.3 vCPU-hours."]}}